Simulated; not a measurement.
{"formula": "SbP4O12", "space_group": "P-1", "property": "electric field gradients and quadrupole couplings", "method": {"name": "r²SCAN", "program": "dft", "known_error": "In our tests on 74 crystals, 83 quadrupole couplings of various elements lay typically 10% from the measured ones, and within 25% four times in five, though small ones can be far off."}, "notes": ["The gradients are for atoms at rest. Vzz is the tensor's principal value of largest size. A coupling is the size of eQVzz/h, for the isotope's tabulated quadrupole moment Q (Stone, IAEA, INDC(NDS)-0833, 2021). A site's number counts its element's sites in the structure's order.", "Spin–orbit coupling is left out, which can move the gradients at and beside Sb. In our tests it moved some heavy elements' by next to nothing, and Bi's in Bi₂Se₃ by over half.", "The remaining notes are on the crystal's structure and ground state.", "The gap in r²SCAN is typically 20 to 30% too narrow, by our tests."], "caution": "The crystal's structure or ground state is in some doubt; see the notes after the results.", "values": {"sites": {"Sb1": {"Vzz_1e21_V_per_m2": -13.3, "asymmetry": 0.69, "Vzz_axis": "at 31° to its shortest bond (to O)", "isotope": "121Sb", "quadrupole_coupling_size_MHz": 174, "highest_NQR_line_MHz": 48.5}, "Sb2": {"Vzz_1e21_V_per_m2": -7.81, "asymmetry": 0.25, "Vzz_axis": "at 38° to its shortest bond (to O)", "isotope": "121Sb", "quadrupole_coupling_size_MHz": 102, "highest_NQR_line_MHz": 30.4}, "P1": {"Vzz_1e21_V_per_m2": -4.52, "asymmetry": 0.46}, "P2": {"Vzz_1e21_V_per_m2": -10.6, "asymmetry": 0.34}, "P3": {"Vzz_1e21_V_per_m2": -8.75, "asymmetry": 0.32}, "P4": {"Vzz_1e21_V_per_m2": -6.36, "asymmetry": 0.45}, "O1": {"Vzz_1e21_V_per_m2": 9.16, "asymmetry": 0.29, "isotope": "17O", "quadrupole_coupling_size_MHz": 5.67, "highest_NQR_line_MHz": 1.67}, "O2": {"Vzz_1e21_V_per_m2": 14.2, "asymmetry": 0.24, "isotope": "17O", "quadrupole_coupling_size_MHz": 8.81, "highest_NQR_line_MHz": 2.61}, "O3": {"Vzz_1e21_V_per_m2": 9.61, "asymmetry": 0.38, "isotope": "17O", "quadrupole_coupling_size_MHz": 5.95, "highest_NQR_line_MHz": 1.74}, "O4": {"Vzz_1e21_V_per_m2": 13.0, "asymmetry": 0.51, "isotope": "17O", "quadrupole_coupling_size_MHz": 8.07, "highest_NQR_line_MHz": 2.31}, "O5": {"Vzz_1e21_V_per_m2": 13.5, "asymmetry": 0.32, "isotope": "17O", "quadrupole_coupling_size_MHz": 8.36, "highest_NQR_line_MHz": 2.46}, "O6": {"Vzz_1e21_V_per_m2": 6.9, "asymmetry": 0.11, "isotope": "17O", "quadrupole_coupling_size_MHz": 4.27, "highest_NQR_line_MHz": 1.28}, "O7": {"Vzz_1e21_V_per_m2": 13.6, "asymmetry": 0.33, "isotope": "17O", "quadrupole_coupling_size_MHz": 8.45, "highest_NQR_line_MHz": 2.48}, "O8": {"Vzz_1e21_V_per_m2": 12.7, "asymmetry": 0.46, "isotope": "17O", "quadrupole_coupling_size_MHz": 7.87, "highest_NQR_line_MHz": 2.27}, "O9": {"Vzz_1e21_V_per_m2": 9.97, "asymmetry": 0.03, "isotope": "17O", "quadrupole_coupling_size_MHz": 6.17, "highest_NQR_line_MHz": 1.85}, "O10": {"Vzz_1e21_V_per_m2": 14.1, "asymmetry": 0.34, "isotope": "17O", "quadrupole_coupling_size_MHz": 8.73, "highest_NQR_line_MHz": 2.56}, "O11": {"Vzz_1e21_V_per_m2": 14.0, "asymmetry": 0.26, "isotope": "17O", "quadrupole_coupling_size_MHz": 8.67, "highest_NQR_line_MHz": 2.57}, "O12": {"Vzz_1e21_V_per_m2": 7.29, "asymmetry": 0.09, "isotope": "17O", "quadrupole_coupling_size_MHz": 4.51, "highest_NQR_line_MHz": 1.35}}}, "structure": {"cell": {"a": 7.101, "b": 7.734, "c": 9.941, "alpha": 94.49, "beta": 108.07, "gamma": 112.7}, "sites": [["Sb", "1a", 0, 0, 0], ["Sb", "1g", 0, 0.5, 0.5], ["P", "2i", -0.0284, 0.3405, 0.8041], ["P", "2i", 0.28, 0.7133, 0.0077], ["P", "2i", 0.2883, 0.2581, 0.5401], ["P", "2i", 0.4825, 0.3264, 0.3158], ["O", "2i", -0.027, 0.1494, 0.8088], ["O", "2i", 0.0914, 0.6283, 0.3522], ["O", "2i", 0.1222, 0.7916, 0.9309], ["O", "2i", 0.1087, 0.3162, 0.4515], ["O", "2i", 0.2013, 0.6327, 0.1401], ["O", "2i", 0.2368, 0.1054, 0.6159], ["O", "2i", 0.2027, 0.5055, 0.9012], ["O", "2i", 0.2889, 0.6696, 0.6503], ["O", "2i", 0.3296, 0.2346, 0.1657], ["O", "2i", 0.3939, 0.2193, 0.4276], ["O", "2i", 0.4862, 0.4607, 0.6431], ["O", "2i", 0.5173, 0.8151, 0.061]], "relaxed_in": "r²SCAN", "starting_structure": "a calculated one from the Materials Project"}, "ground_state": {"method": "r²SCAN", "program": "dft", "energy_above_hull_meV_per_atom": 48, "magnetic_order": "none"}, "notes_on_the_results": {"notes": ["By Löwdin's projections, Sb1's p orbital along the axis of Vzz holds 0.50 electrons, and the two across it 0.42 each on average; Sb2's p orbital along the axis of Vzz holds 0.57 electrons, and the two across it 0.54 each on average. These counts move charge from anions to cations, so they compare only between sites with like neighbours, and to about 0.03 electron. In our tests an imbalance of under 0.2 electron followed the gradient poorly.", "The remaining notes are on the crystal's structure and ground state.", "The crystal's relaxation moved far from the starting structure.", "Another structure of this formula, one from the Materials Project in space group C2/c, lies 6 meV per atom below the crystal."]}, "run_times": {"this_property": ["r²SCAN single point with electric field gradients (34 atoms, 90 k-points): 17 s on 16 vCPUs (AMD EPYC).", "r²SCAN single point (34 atoms, 90 k-points): 30 s on 16 vCPUs (AMD EPYC).", "Together these used 13 vCPU-minutes."]}}